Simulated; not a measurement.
{"formula": "SbSeI", "space_group": "Pnma", "property": "relaxed structure and ground state", "method": {"name": "RPBE", "program": "dft", "in_general": "The crystal is relaxed with density functional theory in a plane-wave PAW code, using RPBE, a GGA functional, with spin. DFT starts from a learned potential's guess (PET-MAD or PET-OMat) where that lies near the starting structure, and from the starting structure too where the guess goes far. A few collinear magnetic orders are tried wherever a moment survives, and the relaxation keeps the starting symmetry unless such an order lowers it. All this is at 0 K, for perfectly ordered crystals, without zero-point energy, spin–orbit coupling, a Hubbard U or long-range dispersion forces.", "caveats": ["Spin–orbit coupling, which is left out, may narrow this gap. In our tests on 207 iodides, pooled over methods from PBE and r²SCAN to hybrids and G₀W₀, it took 0.2 eV off the gap in the median, and up to 0.5."]}, "caution": "Some of these results are doubtful; see the notes after them.", "structure": {"cell": {"a": 11.689, "b": 4.296, "c": 12.221}, "sites": [["Sb", "4c", 0.0599, 0.25, 0.1234], ["Se", "4c", 0.364, 0.25, 0.4796], ["I", "4c", 0.0342, 0.25, 0.7125]], "relaxed_in": "RPBE", "starting_structure": "a measured one from the Crystallography Open Database", "before_relaxation": {"space_group": "Pnma", "cell": {"a": 8.698, "b": 4.127, "c": 10.412}, "sites": [["Sb", "4c", 0.1183, 0.25, 0.1285], ["Se", "4c", 0.3346, 0.25, 0.4518], ["I", "4c", 0.0156, 0.25, 0.6735]]}}, "values": {"volume_Å3_per_atom": 51.14, "density_g_per_cm3": 3.55, "formation_energy_eV_per_atom": -0.319, "band_gap_eV": 1.67, "least_direct_gap_eV": 1.72, "magnetic_order": "none"}, "measured": ["Measured at an unlisted temperature: a = 8.698 Å, b = 4.127 Å and c = 10.412 Å (Ibanez et al., Journal of Solid State Chemistry, 1983; COD 1008204). The relaxed volume is 64.2% larger. In the measured cell, the relaxed fractional coordinates put every atom within 0.52 Å of its measured place."], "notes_on_the_results": {"notes": ["Relaxed SbSeI: space group Pnma, 12 atoms in the primitive cell, 51.14 Å³ per atom, 3.55 g/cm³", "Neighbours: Sb has 3 Se (1 at 2.61 and 2 at 2.91 Å) and 2 I at 3.14 Å [SbSe₃I₂ square pyramid]. Se has 3 Sb (1 at 2.61 and 2 at 2.91 Å). I has 2 Sb at 3.14 Å (86° apart). The shortest Sb–Sb distance is 3.96 Å.", "The strongest bonds, judged by their lengths, form chains, and the shortest contact between those is Se–I at 4.79 Å.", "DFT ends in this structure from a learned potential's guess, which lay near the starting structure.", "Formation energy: −0.319 eV per atom, from rhombohedral Sb (space group R-3m), trigonal Se (space group P3_121) and solid I₂ (space group Cmce).", "Magnetism: no moments survive from a start with parallel spins.", "Band gap (RPBE): 1.67 eV, indirect, from a point near k = (0.06, 0.17, 0.06) to the zone-boundary point k = (0.5, 0, 0.5). The least direct gap is 1.72 eV, at the zone-boundary point k = (0.5, 0, 0.5). Spin–orbit coupling, which is left out, may narrow this gap. In our tests on 207 iodides, pooled over methods from PBE and r²SCAN to hybrids and G₀W₀, it took 0.2 eV off the gap in the median, and up to 0.5. Here k is in the reciprocal axes of the conventional cell."], "on_the_method": {"caveats": ["Its layers, chains or molecules are all but unbound in this functional, so its volume probably depends on where the relaxation stopped."]}}, "run_times": {"this_calculation": ["RPBE single point (12 atoms, 36 k-points, spin-polarised): 10 s on 4 vCPUs (AMD EPYC).", "RPBE relaxation, 2 runs (12 atoms): 28 s (20 k-points, 9 steps) and 43 s (36 k-points, 14 steps) on 4 vCPUs (AMD EPYC).", "RPBE relaxation (12 atoms, 84 k-points, 2 steps): 6 s on 16 vCPUs (AMD EPYC).", "RPBE single point with band energies (12 atoms, 20 k-points, bands at 56 k-points): 9 s on 16 vCPUs (AMD EPYC).", "RPBE single point with band energies (12 atoms, 20 k-points, bands at 24 k-points): 11 s on 4 vCPUs (AMD EPYC).", "Together these used 10 vCPU-minutes."]}}